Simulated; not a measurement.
{"formula": "ZnInGaO4", "space_group": "R3m", "property": "point defect", "of": {"defect": "Ca on In's site"}, "method": {"name": "DD-RSH-CAM supercell at one k-point, with the atoms relaxed from where r²SCAN left them after a search in PBEsol, and corrected for its size, with r²SCAN's changes of energy in a larger supercell of 175 atoms", "program": "VASP 6.6.1, with our DFT code for the band gap and the permittivities, and pydefect 0.10.1 for the correction", "known_error": "Four deep acceptors' levels were 0.4 to 1.2 eV deeper than measured; those tests had no larger supercell and no relaxation in the hybrid. This method failed a later check on impurities of many sorts, though it would have passed without the cases in Ge. It missed 6 of 24 measured levels, and we allowed at most a fifth. With each missed one put at a band edge, it was off by 19% of the gap on average, and a guess of mid-gap by 28%. That leaves out 82 more, which it hadn't settled or hadn't been run for. Of the 17 in hosts other than Ge it missed 3, and was off by 14%, against that guess's 25%."}, "notes": ["Charges from +1 to −1 were calculated, in a supercell of 63 atoms whose images lie 9.9 Å apart. There, at one mean-value k-point, away from Γ, VASP relaxed 16 defect structures with PBEsol, and then, with r²SCAN, the best at each charge that the defect held. A relaxation stops, often at its first step in the second functional, once it is predicted to gain under 4 meV more in the first or 8 meV in the second, and that gain is counted. One that runs out of steps may have up to 50 meV left. The size correction (after Kumagai and Oba) uses a static permittivity of 9.4 to 13.0 by axis.", "This Ca has no valence electron left to give once the defect's charge is −1, so at +1 the further holes are on the host's atoms. Only the nearest neighbours are listed, so longer bonds may be left out.", "The remaining notes are on the crystal's structure and ground state.", "The gap of an oxide of Zn, Cd, In or tetravalent Sn in r²SCAN is often half the real one."], "caution": "Some of these results are doubtful; see the notes after them.", "values": {"host_band_gap_eV": 4.47, "stable_charges": [1, 0, -1], "further_charges_may_be_stable": true, "transition_levels": [{"charges": "+1/0", "above_valence_band_eV": 1.06, "below_conduction_band_eV": 3.41}, {"charges": "0/-1", "above_valence_band_eV": 1.6, "below_conduction_band_eV": 2.87}], "capture_of_a_carrier": {"charge_before": 0, "captures": "electron", "zero_phonon_line_eV": 2.87, "relaxation_energy_eV": 1.32, "mean_phonon_energy_meV": 44, "huang_rhys_factor": 30.0, "classical_barrier_to_nonradiative_capture_eV": 0.46, "emission_peak_if_radiative_eV": 1.55, "emission_width_at_300_K_eV": 0.68}}, "structure": {"cell": {"a": 3.311, "c": 25.764}, "sites": [["Zn", "3a", 0, 0, 0], ["In", "3a", 0, 0, 0.2157], ["Ga", "3a", 0, 0, 0.4316], ["O", "3a", 0, 0, 0.0977], ["O", "3a", 0, 0, 0.3553], ["O", "3a", 0, 0, 0.5074], ["O", "3a", 0, 0, 0.9235]], "relaxed_in": "r²SCAN", "starting_structure": "a calculated one from the Materials Project"}, "ground_state": {"method": "r²SCAN", "program": "our DFT code", "energy_above_hull_meV_per_atom": 22, "magnetic_order": "none"}, "notes_on_the_results": {"notes": ["VASP then relaxed the perfect cell and three of the defect's structures in DD-RSH-CAM, on the same lattice. The perfect cell's atoms moved by up to 0.02 Å, which gained 0.05 eV, and the defect's structures were given the same moves beforehand. The valence-band top is the perfect cell's highest level, moved by r²SCAN's step from its k-point to the true top. The gap of 4.47 eV is DD-RSH-CAM's by our DFT code on r²SCAN's structure, plus the 0.05 eV by which relaxing widened it at the cell's k-point. DD-RSH-CAM's share of exact exchange falls from 100% at short range to 24% at long range, which is the inverse of the crystal's electronic permittivity, and is half way between at 0.3 Å.", "With r²SCAN, VASP also relaxed the states that are stable or nearly so in a larger supercell, of 175 atoms whose images lie 12.8 Å apart, and corrected them likewise. That changed their energies by 0.00 eV at 0 and −0.02 eV at −1. DD-RSH-CAM wasn't run in that cell, and its energies at those charges are given the same changes.", "As the Fermi level rises through the gap, the defect's charge goes from +1 to 0, then −1. (+1/0) lies 1.06 eV above the valence-band top and 3.41 eV below the conduction-band bottom. (0/−1) lies 1.60 eV above the valence-band top and 2.87 eV below the conduction-band bottom.", "Counting from the valence-band top, the study from r²SCAN's energies, in HSE06's gap of 3.0 eV, has (0/−1) at 0.64 eV. That puts (0/−1) 2.36 eV below HSE06's conduction-band bottom. That study's energy at a charge of 0 isn't plain r²SCAN's, whose self-interaction tends to spread a carrier. The trapped hole's energy is taken from its orbital, as calculated in the same structure without that carrier.", "At a charge of −1, it has 6 O at 2.32 Å, where In had 6 O at 2.18 Å. At a charge of 0, with one unpaired electron and 89% of the atoms' spin on one O, it has 6 O at 2.22 to 2.55 Å, where In had 6 O at 2.18 Å. At a charge of +1, it has 7 O at 2.20 to 2.55 Å, where In had 6 O at 2.18 Å, and lies 0.3 Å off the site, and 2 O atoms have moved 1.0 Å off their sites, and two O have formed a bond of 1.47 Å.", "The defect's own relaxation in DD-RSH-CAM gained 0.08 eV at +1, 0.55 eV at 0 and 0.01 eV at −1. With self-interaction taken out, the study in r²SCAN traps a hole 0.64 eV from the valence-band top, at a charge of 0. Methods can differ by half an eV or more on such a carrier, even on one structure.", "At a charge of 0 the defect can capture an electron from the conduction-band bottom, which frees 2.87 eV. The atoms then move, by 3.1 amu^½ Å in mass-weighted distance, and give 1.32 eV to phonons, so the emission peaks at 1.55 eV. Of that relaxation, 0.32 eV is the correction for the cell's size, mostly for the ions' polarisation beyond it. The motion and its forces are only those within the cell. By the forces that set off that motion, the phonons' mean energy is 44 meV, and so the Huang–Rhys factor is 30. That makes the band 0.57 eV wide at half its height in the cold, and 0.68 eV at 300 K. The two states' parabolas cross 0.46 eV up, which is the classical barrier to capture without light. Any error in DD-RSH-CAM's gap passes into these energies. Stiff modes rule the phonons' mean energy, so the Huang–Rhys factor is a lower bound. This hybrid's light wasn't checked against measurement.", "No starting structure put a second hole into the first one's distortion, so a state with two may lie lower than any here, which would deepen its level or add one.", "In the study in r²SCAN, the last hole at a charge of +1 is bound hardly more deeply, if at all, than one that traps itself in the perfect crystal, which gains perhaps 0.25 eV with its self-interaction avoided. So it may belong or pass to the host, and that charge may not be stable. In our tests on nine oxides of Zn, Cd or main-group metals, DD-RSH-CAM's gap was always wider than the measured one, by 0.7 eV on average. So this gap may be too wide, and levels may lie nearer one edge or both than is given.", "The functionals r²SCAN and DD-RSH-CAM agree that this defect can turn negative (an acceptor level), but not on whether it can also turn positive (a donor level): in r²SCAN it is stable at a charge of 0 and −1; in DD-RSH-CAM at +1, 0 and −1. A level counts here however deep it is, and needn't dope the crystal. Further charges may be stable in each. The defect has no settled list of charges in HSE06. The one level that can be compared is (0/−1): r²SCAN and DD-RSH-CAM put it 22% and 36% of the way up their gaps, and differ by 14% of the gap. Levels that aren't settled in HSE06 are left out of this comparison, and the functionals may differ more on those. These results aren't independent: each hybrid starts from r²SCAN's structures and spins and tries no other charge, and r²SCAN takes HSE06's band edges.", "Across a series of dopants on In's site in this crystal, r²SCAN, HSE06 and DD-RSH-CAM only partly agree on the trend of the levels that all three give as values. Among 10 dopants, 23 pairs of those levels have the same charges and lie at least 5% of the gap apart in some functional, and all three put 18 of these pairs in the same order. That leaves out any level that one of them doesn't settle, on which they may agree less. On whether a dopant can turn positive, negative, both or neither anywhere in the gap, they agree for 10 of the 11 whose stable charges all three give."]}, "run_times": {"this_property": ["Our DFT code, r²SCAN DFPT permittivity and Born charges with their ground state (7 atoms, 256 k-points, further k-points of its own for the field's response): 12 s on 16 vCPUs (AMD EPYC).", "Our DFT code, RPA@r²SCAN dielectric matrix at one q-point with its ground state (7 atoms, 16 k-points, 732 empty bands, 150 eV screening cutoff): 9 s on 4 vCPUs (AMD EPYC).", "Our DFT code, DD-RSH-CAM single point (7 atoms, 121 k-points): 15 s on 16 vCPUs (AMD EPYC).", "Our DFT code, DD-RSH-CAM's screened stand-in single point with band energies (7 atoms, 121 k-points, bands at 3 k-points): 36 s on 16 vCPUs (AMD EPYC).", "Our DFT code, r²SCAN single point (7 atoms, 121 k-points): 4 s on 4 vCPUs (AMD EPYC).", "Our DFT code, HSE06 single point with band energies (7 atoms, 121 k-points, bands at 3 k-points): 31 s on 16 vCPUs (AMD EPYC).", "Our DFT code, r²SCAN single point with band energies (7 atoms, 432 k-points, bands at 4 k-points): 5 s on 4 vCPUs (AMD EPYC).", "Our DFT code, r²SCAN DFPT Γ-point phonons, permittivity and Born charges with their ground state (7 atoms, 256 k-points, further k-points of its own for the field's response): 15 s on 16 vCPUs (AMD EPYC).", "pydefect, finite-size charge corrections, 24 runs: 1 to 3 s each on 4 vCPUs, summing to 51 s.", "Its runs, timed or not, include those on the perfect crystal, and the semilocal search for the defect's structures."]}}